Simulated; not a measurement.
{"formula": "BaWTeO5F2", "space_group": "P2_1/c", "property": "Bader charges", "method": {"name": "r²SCAN, with Bader's analysis of the density", "program": "our DFT code", "known_error": "In our tests on over 100 crystals, our DFT code's and VASP's mean charges of an element differed by 0.01 e in the median, and by about 0.3 e at most, in perchlorates, where our DFT code's match a calculation with all the electrons."}, "notes": ["Sites are numbered by element in the order of the structure's list, and are given only where an element's atoms differ by 0.05 e or more.", "A Bader charge is not an oxidation state: in a salt it's usually smaller, and in an alloy it also counts how the atoms share the space.", "Our own script averages the atoms' charges, and gives any maximum of the density on a bond between two like atoms of a non-metal or metalloid to those atoms.", "The values leave out spin–orbit coupling.", "The remaining notes are on the crystal's structure and ground state.", "In a wide-gap oxide of Ti, V, Nb, Ta, Mo or W, the gap in r²SCAN is typically 0 to 15% below the measured edge of absorption, by our tests."], "structure": {"cell": {"a": 5.488, "b": 9.968, "c": 12.33, "beta": 115.14}, "sites": [["Ba", "4e", 0.0793, 0.044, 0.3378], ["W", "4e", 0.3875, 0.2349, 0.641], ["Te", "4e", 0.4287, 0.6114, 0.5714], ["O", "4e", 0.2657, 0.736, 0.7684], ["O", "4e", 0.2885, 0.0984, 0.15], ["O", "4e", 0.2925, 0.1617, 0.7588], ["O", "4e", 0.2897, 0.5147, 0.408], ["O", "4e", 0.4083, 0.2495, 0.9852], ["F", "4e", 0.0002, 0.6715, 0.9718], ["F", "4e", 0.4163, 0.0309, 0.5999]], "relaxed_in": "r²SCAN", "starting_structure": "a measured one from the Crystallography Open Database"}, "values": {"mean_charges_e": {"Ba": 1.75, "W": 3.11, "Te": 2.5, "O": -1.15, "F": -0.79}, "charges_of_unlike_sites_e": {"O1": -1.04, "O2": -1.07, "O3": -1.2, "O4": -1.22, "O5": -1.24}, "mean_basin_volumes_Å3": {"Ba": 24.2, "W": 9.0, "Te": 17.1, "O": 14.8, "F": 14.2}}, "ground_state": {"method": "r²SCAN", "program": "our DFT code", "energy_above_hull_meV_per_atom": 0, "magnetic_order": "none"}, "run_times": {"this_property": ["Our DFT code, r²SCAN single point with Bader charges (40 atoms, 72 k-points): 39 s on 16 vCPUs (AMD EPYC)."]}}